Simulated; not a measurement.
{"material": "amorphous B₅₆H₄₄ at 1.771 g/cm³", "nominal_atomic_percent": {"B": 56.0, "H": 44.0}, "how_its_cells_were_made": "Learned potentials (NEPs) cooled 6 melts of about 145 atoms (starting temperature 2000 to 2200 K) at 4.5 to 4.8 K/ps, at the stated density. Of several coolings of each, the amorphous one of lowest energy was annealed by the learned potential PET-MAD. The amorphous ones were 6 from NEP89. VASP, in r²SCAN+rVV10 without spin, then relaxed each glass's atoms at 0 K. Springs hindered gas molecules from forming while it was hot. The density is an input. So fast a quench leaves far more dangling bonds than a real film has, and the composition may really crystallise or unmix.", "remarks": ["Some of these results are doubtful; see the notes after them."], "cell": "Number 3 of 3. One cell's values scatter about the glass's.", "atoms_in_the_cell": {"B": 82, "H": 64}, "structure": {"method": "A learned potential's quench, last relaxed in r²SCAN+rVV10 by our DFT code.", "cubic_cell_side_angstrom": 9.625, "positions_angstrom": {"B": [[6.82, 8.85, 6.48], [7.88, 3.14, 1.59], [4.59, 8.03, 1.63], [8.66, 3.01, 4.27], [2.98, 9.42, 7.01], [1.93, 6.28, 0.17], [2.43, 2.63, 8.77], [3.62, 8.66, 2.96], [0.97, 3.22, 8.03], [8.59, 6.11, 6.2], [7.64, 7.01, 9.07], [7.12, 5.38, 8.72], [8.64, 8.99, 2.78], [7.53, 4.93, 7.08], [7.49, 7.52, 5.48], [8.29, 4.96, 1.58], [5.91, 5.57, 7.37], [2.77, 8.81, 1.42], [7.25, 2.85, 3.27], [4.48, 7.21, 3.2], [5.6, 2.1, 3.09], [5.38, 3.52, 0.68], [1.77, 6.54, 3.12], [0.4, 0.19, 3.2], [6.91, 1.6, 2.02], [7.75, 0.19, 1.61], [0.26, 7.05, 7.13], [0.4, 2.03, 6.91], [3.94, 0.37, 5.71], [8.37, 9.0, 5.77], [7.79, 1.59, 4.5], [3.26, 6.92, 8.87], [1.27, 3.39, 6.33], [3.5, 5.61, 0.36], [8.15, 5.53, 3.17], [6.07, 6.78, 8.57], [2.23, 0.28, 5.56], [3.0, 7.41, 4.02], [8.33, 1.67, 0.81], [4.62, 3.27, 2.22], [2.98, 3.13, 5.9], [8.09, 9.25, 7.49], [3.78, 8.35, 0.09], [2.41, 5.62, 1.76], [6.8, 6.01, 5.97], [0.51, 3.06, 3.27], [1.14, 1.54, 8.4], [3.04, 1.64, 4.91], [2.49, 3.82, 7.46], [1.25, 0.44, 6.99], [1.41, 7.26, 1.51], [9.35, 7.63, 5.65], [6.89, 4.47, 0.64], [9.61, 2.76, 1.57], [4.59, 6.89, 0.27], [7.26, 0.24, 3.3], [1.99, 8.22, 2.86], [5.48, 4.74, 2.02], [5.72, 3.72, 3.53], [5.32, 1.92, 1.35], [8.67, 6.06, 8.06], [3.75, 2.61, 7.53], [4.34, 2.02, 6.0], [0.92, 1.6, 2.51], [8.95, 7.97, 8.37], [0.04, 8.78, 6.99], [8.66, 0.18, 4.32], [5.9, 7.32, 6.77], [6.58, 5.15, 3.74], [4.26, 0.9, 7.33], [8.73, 3.84, 2.82], [1.37, 1.78, 5.52], [2.73, 1.1, 8.06], [0.21, 1.62, 4.25], [9.48, 0.45, 1.59], [4.33, 6.06, 1.82], [6.85, 5.83, 2.13], [6.77, 8.31, 8.16], [2.14, 7.97, 0.01], [3.37, 5.9, 3.27], [6.69, 2.45, 0.43], [7.85, 1.84, 8.84]], "H": [[3.32, 4.06, 5.25], [1.74, 9.02, 5.02], [3.47, 4.93, 3.92], [6.74, 6.95, 1.85], [8.64, 7.83, 2.68], [8.89, 1.9, 6.68], [5.83, 6.87, 0.2], [4.73, 3.12, 7.96], [8.28, 2.75, 8.25], [6.58, 2.18, 8.73], [3.45, 3.29, 2.37], [8.85, 6.39, 3.51], [3.99, 0.1, 3.26], [2.93, 8.29, 7.26], [5.23, 0.72, 7.98], [3.37, 6.69, 7.73], [4.83, 7.56, 6.34], [6.1, 5.72, 4.85], [6.17, 9.05, 8.87], [7.21, 9.15, 0.81], [9.39, 8.32, 9.38], [5.14, 3.85, 4.56], [0.54, 0.99, 9.22], [0.2, 3.87, 8.61], [7.77, 4.94, 4.24], [5.2, 1.35, 3.87], [1.4, 9.13, 3.55], [4.76, 3.74, 9.35], [1.42, 3.76, 3.52], [1.18, 5.54, 9.3], [0.48, 9.52, 0.78], [2.07, 1.63, 2.27], [7.73, 3.81, 6.8], [4.63, 9.26, 5.11], [9.49, 5.43, 8.61], [7.15, 7.54, 4.36], [6.11, 0.07, 6.11], [0.6, 3.33, 0.76], [2.82, 4.93, 7.55], [1.45, 8.63, 8.98], [4.27, 9.27, 9.2], [3.48, 4.58, 9.47], [2.53, 0.33, 1.26], [9.15, 5.38, 5.47], [2.92, 7.43, 5.2], [7.8, 0.81, 8.07], [0.38, 7.5, 4.7], [2.81, 2.8, 0.26], [6.27, 9.33, 3.64], [7.83, 7.22, 0.58], [5.5, 7.21, 3.79], [1.94, 4.55, 1.8], [3.13, 1.85, 3.77], [4.93, 4.94, 7.2], [5.4, 2.46, 5.75], [7.14, 1.68, 5.49], [4.64, 1.07, 0.9], [8.57, 3.64, 5.24], [1.33, 6.55, 7.2], [0.82, 4.26, 5.69], [0.23, 7.28, 1.42], [0.95, 5.94, 3.71], [9.19, 5.38, 0.96], [5.62, 8.61, 1.6]]}}, "density": {"method": "It's an input.", "g_per_cm3": 1.77}, "pressure": {"method": "The static pressure at that density, in r²SCAN+rVV10 by our DFT code.", "known_error": "It was within 1.5 GPa of VASP's in 19 films. It depends on the quench, and isn't a prediction of a deposited film's stress.", "caution": "Some of these results are doubtful; see the notes after them.", "gpa": 14.2, "notes_on_the_results": {"caution": ["At this density the quenched network is strongly compressed, so the values below aren't those of a film that is free of stress."]}}, "thermal_conductivity": {"method": "Calculated by the harmonic theory of Allen and Feldman, in r²SCAN+rVV10 without spin, by our plane-wave PAW DFT code. That relaxed the cell's atoms again at its volume, to 0.003 eV/Å, and found its force constants by perturbation theory, at 500 eV and the k-point (¼, ¼, ¼). They were interpolated to 4×4×4 wavevectors. The long-ranged forces of the Born charges are left out in this cell, where the filled and empty levels at that k-point, which may be a defect's, lie within 0.5 eV, and the levels there are smeared by 0.05 eV. A mode's diffusivity sums its couplings to the others by the heat flux, and we gave that sum's delta function a Gaussian's standard deviation of 1.9 meV, which is four spacings of the lower half of the modes. The modes have Bose–Einstein statistics, and the structure is frozen at every temperature. Anharmonicity, the long free paths of sound waves, any electrons' heat and a film's interfaces are left out.", "known_error": "It failed its check, and can read far too low. For 17 films of silicon nitride, silicon and carbon at room temperature, it gave a median 0.7 of the measured value, and 0.4 to 1.0 for eight in ten. It told them apart no better than one constant does. Hydrogenated silicon came out at a third of the measured value, and a bulk diamond-like carbon at under a tenth. Three carbon films read 0.8 to 1.5 at room temperature, and 0.4 to 0.9 at 100 K.", "cautions": ["Some of these results are doubtful; see the notes after them."], "at_300_k_w_per_m_k": 0.732, "along_x_y_and_z_at_300_k_w_per_m_k": [0.67, 0.762, 0.766], "by_temperature_w_per_m_k": {"100 K": 0.296, "150 K": 0.412, "200 K": 0.524, "250 K": 0.633, "300 K": 0.732, "400 K": 0.889, "500 K": 0.994, "600 K": 1.07}, "notes_on_the_results": {"cautions": ["In this cell, halving or doubling the Gaussian changes the value at 300 K by 12%.", "In this cell, halving or doubling the Gaussian changes the value at 100 K by 29%."]}}, "notes_on_the_results": {"remarks": ["At this density 3 of the 6 melts ended with a large hole, or with no network that runs through the cell in all three directions, and are left out."]}, "run_times": ["r²SCAN+rVV10 relaxation, perturbation theory and Allen–Feldman sums in our DFT code (146 atoms): 537 s on 16 vCPUs (AMD EPYC)."]}